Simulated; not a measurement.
{"formula": "Nb3Mn7FeIn", "space_group": "P3m1", "property": "Bader charges", "method": {"name": "r²SCAN, with Bader's analysis of the density", "program": "our DFT code", "known_error": "In our tests on over 100 crystals, our DFT code's and VASP's mean charges of an element differed by 0.01 e in the median, and by about 0.3 e at most, in perchlorates, where our DFT code's match a calculation with all the electrons."}, "notes": ["Sites are numbered by element in the order of the structure's list, and are given only where an element's atoms differ by 0.05 e or more.", "A Bader charge is not an oxidation state: in a salt it's usually smaller, and in an alloy it also counts how the atoms share the space.", "Our own script averages the atoms' charges, and gives any maximum of the density on a bond between two like atoms of a non-metal or metalloid to those atoms.", "Electrons between the atoms, as in an electride, count as an atom's unless the density has a maximum there.", "The remaining notes are on the crystal's structure and ground state.", "r²SCAN puts the magnetic metals Cr, Fe and Co too low in energy beside many of their compounds, so one that has been made can seem unstable, most of all where that element is among its competing phases.", "A non-collinear magnetic order, of which none was calculated, may be lower.", "r²SCAN can give a metal moments that are too large, or that the real one lacks, and can choose the wrong order.", "r²SCAN's large moments on Mn made several metals' volumes over 5% too large in our tests."], "caution": "The crystal's structure or ground state is in some doubt; see the notes after the results.", "structure": {"cell": {"a": 4.98, "c": 8.062}, "sites": [["Nb", "1a", 0, 0, 0], ["Nb", "1a", 0, 0, 0.3539], ["Nb", "1b", "1/3", "2/3", 0.4915], ["Mn", "1c", "2/3", "1/3", 0.9179], ["Mn", "3d", 0.4981, 0.5019, 0.1831], ["Mn", "3d", 0.8373, 0.1627, 0.6629], ["Fe", "1c", "2/3", "1/3", 0.4233], ["In", "1b", "1/3", "2/3", 0.8651]], "relaxed_in": "r²SCAN", "starting_structure": "a calculated one, made by putting other elements into a structure from the Materials Project or the Crystallography Open Database and relaxing it with the learned potential PET-OMat"}, "values": {"mean_charges_e": {"Nb": 0.72, "Mn": -0.21, "Fe": -0.61, "In": -0.12}, "charges_of_unlike_sites_e": {"Nb1": 0.63, "Nb2": 0.76, "Nb3": 0.78, "Mn1": -0.19, "Mn2": -0.24, "Mn3": -0.17}, "mean_basin_volumes_Å3": {"Nb": 15.8, "Mn": 13.4, "Fe": 13.6, "In": 18.7}}, "ground_state": {"method": "r²SCAN", "program": "our DFT code", "energy_above_hull_meV_per_atom": 51, "magnetic_order": "antiferromagnetic"}, "notes_on_the_results": {"notes": ["The remaining notes are on the crystal's structure and ground state.", "In its magnetic order, a distortion strains the crystal by up to 0.9% and shifts atoms by up to 0.04 Å, which is averaged out in the structure that is given."]}, "run_times": {"this_property": ["Our DFT code, r²SCAN single point with Bader charges (24 atoms, 240 k-points, spin-polarised): 3.0 min on 16 vCPUs (AMD EPYC)."]}}